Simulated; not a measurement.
{"formula": "WNi", "space_group": "P2_1/m", "property": "electric field gradients and quadrupole couplings", "method": {"name": "r²SCAN", "program": "our DFT code", "known_error": "In our tests on 74 crystals, 83 quadrupole couplings of various elements lay typically 10% from the measured ones, and within 25% four times in five, though small ones can be far off."}, "notes": ["The gradients are for atoms at rest. Vzz is the tensor's principal value of largest size. A coupling is the size of eQVzz/h, for the isotope's tabulated quadrupole moment Q (Stone, IAEA, INDC(NDS)-0833, 2021).", "Spin–orbit coupling is left out, which can move the gradients at and beside W. In our tests it moved some heavy elements' by next to nothing, and Bi's in Bi₂Se₃ by over half.", "The gradient at Ni is less sure than the known error says. In our repeats of gradients over 0.3 × 10²¹ V/m² that passed our other checks, our DFT code's and VASP's sizes differed by over a quarter at 17 of 48 sites of Ni and 12 of 44 of Ir, against 4% of all others.", "We haven't compared a gradient at W with measurement, so the known error doesn't cover it."], "caution": "Some of these results are doubtful; see the notes after them.", "structure": {"cell": {"a": 2.603, "b": 4.189, "c": 4.824, "beta": 96.98}, "sites": [["W", "2e", 0.1054, 0.25, 0.3356], ["Ni", "2e", 0.4908, 0.25, 0.863]], "relaxed_in": "r²SCAN", "starting_structure": "a calculated one from the Alexandria database"}, "values": {"sites": {"W": {"Vzz_1e21_V_per_m2": -8.68, "asymmetry": 0.62}, "Ni": {"Vzz_1e21_V_per_m2": 1.77, "asymmetry": 0.4, "Vzz_axis": "at 74° to its shortest bond (to Ni)", "isotope": "61Ni", "quadrupole_coupling_size_MHz": 6.93, "highest_NQR_line_MHz": 3.55}}}, "ground_state": {"method": "r²SCAN", "program": "our DFT code", "energy_above_hull_meV_per_atom": 107, "magnetic_order": "none"}, "notes_on_the_results": {"notes": ["By Löwdin's projections, Ni's d orbitals hold 8.77 electrons, and dxy + dx²−y² − (dxz + dyz)/2 − dz² is −0.03, with z along the axis of Vzz. These counts move charge from anions to cations, so they compare only between sites with like neighbours, and to about 0.03 electron. A positive imbalance makes Vzz more positive, but uneven p orbitals, which aren't counted, often outweigh it.", "At W, a coarser mesh of k-points may change the gradient by up to a quarter, or by 0.04 × 10²¹ V/m² where it is small."]}, "run_times": {"this_property": ["Our DFT code, r²SCAN single point with electric field gradients, 2 runs (4 atoms): 11 s (7,488 k-points) and 61 s (20,064 k-points) on 16 vCPUs.", "Our DFT code, r²SCAN single point (4 atoms, 4,180 k-points): 15 s on 16 vCPUs (AMD EPYC).", "Together these used 23 vCPU-minutes."]}}